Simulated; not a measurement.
{"formula": "YPdP", "space_group": "Pnma", "property": "relaxed structure and formation energy", "method": {"name": "r²SCAN", "program": "dft", "known_error": "On compounds other than oxides and halides in our tests, it missed measured formation enthalpies by 0.06 eV per atom and volumes by 1.6% on average. Its competing phases and elements may have used any of our builds. Put on one zero, their energies agreed within 0.13 meV per atom in nine of ten, but about one magnetic run in fifty ended in another state."}, "notes": ["A learned potential took the relaxation's first steps, and DFT finished it. No distortion of lower symmetry was looked for, except any that an order of spins or orbitals brings, so the crystal may be unstable against one.", "The hull is built from a list of measured and predicted phases of these elements, in the same method. Most of those were relaxed by a learned potential and then loosely by DFT, which in a few left the potential's cell as it was.", "In our tests the cohesive energies of 22 transition metals missed by 0.4 eV per atom on average, and a compound carries its elements' errors in proportion.", "The formation energy is relative to hcp Y (ferromagnetic in r²SCAN, unlike the real metal; the moments lower that metal by about 40 meV per Y atom), fcc Pd (ferromagnetic in r²SCAN, unlike the real metal; the moments lower that metal by about 10 meV per Pd atom) and black P (measured enthalpies usually start from red P or else from white P, which lies higher)."], "caution": "Some of these results are doubtful; see the notes after them.", "structure": {"cell": {"a": 6.951, "b": 4.009, "c": 7.73}, "sites": [["Y", "4c", 0.0297, 0.25, 0.1893], ["Pd", "4c", 0.1509, 0.25, 0.5613], ["P", "4c", 0.2509, 0.25, 0.8786]], "relaxed_in": "r²SCAN", "before_relaxation": {"source": "a calculated one from the Alexandria database", "space_group": "Pnma", "cell": {"a": 6.936, "b": 4.021, "c": 7.78}, "sites": [["Y", "4c", 0.0295, 0.25, 0.1872], ["Pd", "4c", 0.1487, 0.25, 0.5607], ["P", "4c", 0.2525, 0.25, 0.8774]]}}, "values": {"formation_energy_eV_per_atom": -1.379, "energy_above_hull_meV_per_atom": 8, "cohesive_energy_eV_per_atom": 5.25, "band_gap_eV": 0.0, "states_at_fermi_level_per_eV_per_atom": 0.03, "unenhanced_sommerfeld_coefficient_mJ_per_K2_per_mol_of_atoms": 0.06, "density_g_per_cm3": 6.98, "volume_Å3_per_atom": 17.95, "magnetic_order": "none", "dimensions_of_bonding": 3, "is_polar": false, "nearest_neighbours_Å": {"Pd–P": 2.55, "Y–P": 2.85}, "neighbours": {"Y": "5 P (3 at 2.85 and 2 at 2.91 Å), 6 Pd at 3.00 to 3.27 Å and 4 Y (2 at 3.57 and 2 at 3.60 Å) [1 more P at 3.86 Å]", "Pd": "4 P (3 at 2.55 and 1 at 2.82 Å), 6 Y at 3.00 to 3.27 Å and 2 Pd at 3.05 Å", "P": "4 Pd (3 at 2.55 and 1 at 2.82 Å) and 5 Y (3 at 2.85 and 2 at 2.91 Å)"}, "lowest_mixture_of_other_formulas": [{"formula": "YP", "space_group": "Fm-3m", "share_of_atoms": 0.521, "formation_energy_eV_per_atom": -1.872, "structure_is_from": "the Materials Project"}, {"formula": "Y3Pd20P6", "space_group": "Fm-3m", "share_of_atoms": 0.302, "formation_energy_eV_per_atom": -0.766, "structure_is_by_analogy": true}, {"formula": "Y4Pd12P", "space_group": "Im-3m", "share_of_atoms": 0.177, "formation_energy_eV_per_atom": -0.929, "structure_is_from": "Alexandria"}], "energy_above_that_mixture_meV_per_atom": -8}, "notes_on_the_results": {"notes": ["The states at the Fermi level are averaged over about 0.1 eV. Its bands overlap so little that this average may be what gives it most of them, so they and the Sommerfeld coefficient are only rough.", "Through its 5 P, Y shares edges with 6 Y and 6 Pd, and corners with 8 Y (Y–P–Y 135 to 139°) and 8 Pd. Through its 4 P, Pd shares edges with 6 Y and 2 Pd, and corners with 8 Y and 8 Pd (Pd–P–Pd 104 to 127°).", "The crystal lies 8 meV per atom above another structure of this formula, one built by analogy with a form of YNiP, in space group P6_3/mmc. That structure has a formation energy of −1.387 eV per atom and 18.8 Å³ per atom, and is listed with 12 atoms in its primitive cell. On its own mesh of k-points, that structure's gap is zero in r²SCAN.", "The relaxed crystal is itself among the listed phases, one built by analogy with a form of TbPdP.", "No lower state came from starting with parallel spins.", "It has no gap, as the valence and conduction bands overlap, by at least 0.03 eV.", "Its bands, in r²SCAN, touch or overlap only slightly, and that functional can close a real gap."]}, "run_times": {"relaxation_and_ground_state": ["The learned potential PET-MAD, first guess at the structure, which DFT may not use (12 atoms): 11 s on 4 vCPUs (Intel Xeon).", "r²SCAN single point, 6 runs (12 atoms): from 12 s (160 k-points, light settings) to 27 s (384 k-points) on 4 vCPUs (AMD EPYC), summing to 1.9 min.", "r²SCAN relaxation (12 atoms, 168 k-points, 6 steps): 15 s on 16 vCPUs (AMD EPYC).", "r²SCAN single point with band energies, 2 runs (12 atoms, 224 k-points): 15 s (bands at 200 k-points) and 20 s (bands at 605 k-points) on 16 vCPUs (AMD EPYC).", "r²SCAN single point with band energies, 2 runs (12 atoms, 224 k-points): 18 s (bands at 10 k-points) and 23 s (bands at 37 k-points) on 4 vCPUs (AMD EPYC).", "Together these used 24 vCPU-minutes."]}}